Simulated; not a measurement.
{"material": "amorphous Zn₆₇Ge₂₈Al₅ oxide", "nominal_atomic_percent": {"Al": 2.17, "Ge": 12.15, "O": 56.62, "Zn": 29.07}, "how_its_cells_were_made": "The learned potential PET-MAD-S 1.6 cooled 6 melts of about 98 atoms (starting temperature 3100 to 3500 K) at 67 to 76 K/ps, with its pressure corrected to DFT's, to 45% of their starting temperature, and then to 300 K in a few ps. VASP, in r²SCAN+rVV10 without spin, then relaxed each glass's atoms and volume at 0 K. Springs kept the hot anions from pairing. So fast a quench leaves more disorder than a real glass has, and the composition may really crystallise or unmix.", "cells": 6, "density": {"method": "The volume that VASP's r²SCAN+rVV10 gave after the learned potential's quench.", "known_error": "It was 4% from the measured density (root mean square) in 45 oxide glasses and dense films.", "g_per_cm3": 5.03}, "thermal_conductivity": {"method": "Calculated by the harmonic theory of Allen and Feldman, in r²SCAN+rVV10 without spin, by our plane-wave PAW DFT code. That relaxed each cell's atoms again at its volume, to 0.003 eV/Å, and found its force constants by perturbation theory, at 500 eV and Γ. They were interpolated to 4×4×4 wavevectors, with the long-ranged forces of the Born charges. A mode's diffusivity sums its couplings to the others by the heat flux, and we gave that sum's delta function a Gaussian's standard deviation of 1 meV, which is four spacings of the lower half of the modes. The modes have Bose–Einstein statistics, and the structure is frozen at every temperature. Anharmonicity, the long free paths of sound waves, any electrons' heat and a film's interfaces are left out.", "known_error": "It usually reads low, and it failed its check on films. For about 55 bulk oxide glasses at room temperature, it gave a median 0.8 of the measured value, and 0.65 to 1.1 for eight in ten. About a quarter of those were measured as diffusivities, which we multiplied by our own heat capacities. For 19 oxide and nitride films the median was 0.8 too, but that range was 0.5 to 1.6, and it predicted the changes between one laboratory's films no better than assuming none. In–Zn and In–Ga–Zn oxides read 0.45 to 0.75, and no oxide of Hf or Zr could be checked. Other temperatures are nearly unchecked, and the cold values can be much lower still, as Si₃N₄'s was at 100 K.", "numerical_tests": "In tests on three to fourteen oxide cells each, other k-points, a higher cutoff or HSE06 moved the value at 300 K by under 2%. Twice the atoms moved Al₂O₃'s by 2%, and SiO₂'s by −1 ± 8%. VASP's force constants, with our own sum, agreed within 3% in two cells.", "cautions": ["Some of these results are doubtful; see the notes after them."], "at_300_k_w_per_m_k": 0.727, "its_standard_error_over_the_cells": 0.01, "by_cell_at_300_k_w_per_m_k": {"1": 0.754, "2": 0.721, "3": 0.763, "4": 0.727, "5": 0.682, "6": 0.716}, "thermal_diffusivity_at_300_k_mm2_per_s": 0.286, "by_temperature_w_per_m_k": {"100 K": 0.436, "150 K": 0.558, "200 K": 0.637, "250 K": 0.69, "300 K": 0.727, "400 K": 0.773, "500 K": 0.799, "600 K": 0.814}, "notes_on_the_results": {"cautions": ["In cell 4, the Bragg reflections are near or over our limit for a glass, so there may be some crystalline order."]}}, "minimum_thermal_conductivity": {"method": "Cahill and Pohl's formula, for comparison, with the speeds of sound from Voigt's averages of VASP's r²SCAN+rVV10 elastic constants. For those a learned potential proposed how the ions follow a strain.", "known_error": "For about 75 oxides and nitrides, the value at 300 K was a median 1.0 times the measured one, and 0.7 to 1.6 for eight in ten. Such cells' Young's moduli average about a fifth under the measured ones, so the speeds are probably a tenth low.", "longitudinal_and_transverse_speeds_km_per_s": [5.17, 2.63], "at_300_k_w_per_m_k": 0.96, "at_high_temperature_w_per_m_k": 1.1}, "thermodynamics": {"method": "Our harmonic sums over the same r²SCAN+rVV10 modes of our DFT code, at constant volume.", "known_error": "They weren't checked against measurements. They leave out anharmonicity, expansion, the glass transition and the configurational entropy.", "heat_capacity_j_per_g_k": {"100 K": 0.231, "150 K": 0.33, "200 K": 0.405, "250 K": 0.462, "300 K": 0.505, "400 K": 0.561, "500 K": 0.593, "600 K": 0.612}, "vibrational_entropy_at_300_k_j_per_k_and_mole_of_atoms": 21.3, "zero_point_energy_mev_per_atom": 66.9}, "vibrations": {"method": "Our sums over the same harmonic r²SCAN+rVV10 modes and Allen–Feldman diffusivities of our DFT code, with the cells pooled. A participation ratio is 1 where all atoms share a mode's energy equally.", "known_error": "They weren't checked against measurements. In four cells of various glasses, VASP's wavenumbers agreed within about 5 cm⁻¹ (root mean square). So small a cell describes the lowest band poorly, and overstates a localised mode's participation ratio.", "columns": ["per cent of the modes", "their mean diffusivity in mm²/s", "per cent of the conductivity at 300 K", "their mean participation ratio at Γ", "per cent of the infrared intensity at Γ, by the Born charges of every cell"], "by_wavenumber_per_cm": {"0 to 100": [11.2, 0.503, 25.7, 0.28, 1.2], "100 to 200": [22.1, 0.366, 35.7, 0.38, 5.5], "200 to 300": [15.6, 0.259, 16.6, 0.4, 9.0], "300 to 400": [12.2, 0.179, 8.0, 0.31, 14.2], "400 to 500": [10.3, 0.176, 5.7, 0.21, 24.2], "500 to 600": [10.1, 0.175, 4.7, 0.19, 14.3], "600 to 700": [6.1, 0.106, 1.4, 0.11, 10.4], "700 to 800": [8.3, 0.124, 1.8, 0.1, 15.7], "800 to 900": [3.8, 0.077, 0.4, 0.07, 4.9], "900 to 1000": [0.1, 0.007, 0.0, 0.02, 0.5], "1000 to 1100": [0.1, 0.039, 0.0, 0.01, 0.2]}}, "dielectric_response": {"method": "Perturbation theory in r²SCAN+rVV10 by our DFT code, on a shifted 2×2×2 mesh, with the ions' part from the harmonic modes at Γ. One soft mode can dominate that part in a cell, so these are medians over every cell.", "known_error": "These weren't themselves checked against measurements. In 356 oxide cells both constants were a median 2% above those of a method in VASP, whose static constant erred by about 25% against measured oxides. That one was 1.6 to 1.8 times too high for five of nine films with much La or Zr, and only 0.4 to 0.6 of the four highest measured constants, those of Nb₂O₅, SrTa₂O₆, LaLuO₃ and a bismuth borate.", "electronic_dielectric_constant": 3.63, "static_dielectric_constant": 11.2, "mean_born_charges_e": {"Al": 2.78, "Ge": 3.38, "O": -1.92, "Zn": 2.11}}, "run_times": ["r²SCAN+rVV10 relaxation, perturbation theory with a field and Allen–Feldman sums in our DFT code, 6 runs (97 to 99 atoms): 468 to 639 s each on 16 vCPUs (AMD EPYC)."]}